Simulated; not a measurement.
{"formula": "CsGa2P5O16", "space_group": "Pc", "property": "electric field gradients and quadrupole couplings", "method": {"name": "r²SCAN", "program": "dft", "known_error": "In our tests on 74 crystals, 83 quadrupole couplings of various elements lay typically 10% from the measured ones, and within 25% four times in five, though small ones can be far off."}, "notes": ["The gradients are for atoms at rest. Vzz is the tensor's principal value of largest size. A coupling is the size of eQVzz/h, for the isotope's tabulated quadrupole moment Q (Stone, IAEA, INDC(NDS)-0833, 2021). A site's number counts its element's sites in the structure's order.", "The remaining notes are on the crystal's structure and ground state.", "The gap in r²SCAN is typically 20 to 30% too narrow, by our tests."], "values": {"sites": {"Cs": {"Vzz_1e21_V_per_m2": 5.22, "asymmetry": 0.49, "isotope": "133Cs", "quadrupole_coupling_size_MHz": 0.433, "highest_NQR_line_MHz": 0.09}, "Ga1": {"Vzz_1e21_V_per_m2": 1.65, "asymmetry": 0.52, "Vzz_axis": "towards a neighbouring O", "isotope": "69Ga", "quadrupole_coupling_size_MHz": 6.81, "highest_NQR_line_MHz": 3.55}, "Ga2": {"Vzz_1e21_V_per_m2": -4.38, "asymmetry": 0.76, "Vzz_axis": "towards a neighbouring O", "isotope": "69Ga", "quadrupole_coupling_size_MHz": 18.1, "highest_NQR_line_MHz": 9.88}, "P1": {"Vzz_1e21_V_per_m2": -5.81, "asymmetry": 0.75}, "P2": {"Vzz_1e21_V_per_m2": -6.7, "asymmetry": 0.6}, "P3": {"Vzz_1e21_V_per_m2": -6.44, "asymmetry": 0.74}, "P4": {"Vzz_1e21_V_per_m2": 6.37, "asymmetry": 0.09}, "P5": {"Vzz_1e21_V_per_m2": 6.35, "asymmetry": 0.14}, "O1": {"Vzz_1e21_V_per_m2": 9.96, "asymmetry": 0.4, "isotope": "17O", "quadrupole_coupling_size_MHz": 6.17, "highest_NQR_line_MHz": 1.8}, "O2": {"Vzz_1e21_V_per_m2": 8.82, "asymmetry": 0.49, "isotope": "17O", "quadrupole_coupling_size_MHz": 5.46, "highest_NQR_line_MHz": 1.57}, "O3": {"Vzz_1e21_V_per_m2": 9.52, "asymmetry": 0.26, "isotope": "17O", "quadrupole_coupling_size_MHz": 5.9, "highest_NQR_line_MHz": 1.75}, "O4": {"Vzz_1e21_V_per_m2": 9.63, "asymmetry": 0.43, "isotope": "17O", "quadrupole_coupling_size_MHz": 5.96, "highest_NQR_line_MHz": 1.73}, "O5": {"Vzz_1e21_V_per_m2": 9.74, "asymmetry": 0.25, "isotope": "17O", "quadrupole_coupling_size_MHz": 6.03, "highest_NQR_line_MHz": 1.79}, "O6": {"Vzz_1e21_V_per_m2": 13.2, "asymmetry": 0.41, "isotope": "17O", "quadrupole_coupling_size_MHz": 8.16, "highest_NQR_line_MHz": 2.37}, "O7": {"Vzz_1e21_V_per_m2": 13.2, "asymmetry": 0.48, "isotope": "17O", "quadrupole_coupling_size_MHz": 8.2, "highest_NQR_line_MHz": 2.36}, "O8": {"Vzz_1e21_V_per_m2": 13.0, "asymmetry": 0.5, "isotope": "17O", "quadrupole_coupling_size_MHz": 8.03, "highest_NQR_line_MHz": 2.31}, "O9": {"Vzz_1e21_V_per_m2": 10.5, "asymmetry": 0.06, "isotope": "17O", "quadrupole_coupling_size_MHz": 6.48, "highest_NQR_line_MHz": 1.94}, "O10": {"Vzz_1e21_V_per_m2": 13.0, "asymmetry": 0.48, "isotope": "17O", "quadrupole_coupling_size_MHz": 8.05, "highest_NQR_line_MHz": 2.32}, "O11": {"Vzz_1e21_V_per_m2": 10.6, "asymmetry": 0.31, "isotope": "17O", "quadrupole_coupling_size_MHz": 6.57, "highest_NQR_line_MHz": 1.93}, "O12": {"Vzz_1e21_V_per_m2": 10.2, "asymmetry": 0.29, "isotope": "17O", "quadrupole_coupling_size_MHz": 6.3, "highest_NQR_line_MHz": 1.86}, "O13": {"Vzz_1e21_V_per_m2": 11.5, "asymmetry": 0.11, "isotope": "17O", "quadrupole_coupling_size_MHz": 7.11, "highest_NQR_line_MHz": 2.13}, "O14": {"Vzz_1e21_V_per_m2": 10.0, "asymmetry": 0.52, "isotope": "17O", "quadrupole_coupling_size_MHz": 6.19, "highest_NQR_line_MHz": 1.77}, "O15": {"Vzz_1e21_V_per_m2": 10.4, "asymmetry": 0.36, "isotope": "17O", "quadrupole_coupling_size_MHz": 6.43, "highest_NQR_line_MHz": 1.88}, "O16": {"Vzz_1e21_V_per_m2": 10.9, "asymmetry": 0.26, "isotope": "17O", "quadrupole_coupling_size_MHz": 6.74, "highest_NQR_line_MHz": 2.0}}}, "structure": {"cell": {"a": 7.474, "b": 9.256, "c": 10.237, "beta": 112.39}, "sites": [["Cs", "2a", 0.0004, 0.1969, 0.0023], ["Ga", "2a", 0.0671, 0.3693, 0.6092], ["Ga", "2a", 0.6244, 0.1385, 0.2156], ["P", "2a", 0.3825, 0.1397, 0.6189], ["P", "2a", 0.4289, 0.2966, 0.875], ["P", "2a", 0.4807, 0.4551, 0.2356], ["P", "2a", 0.7175, 0.1271, 0.5475], ["P", "2a", 0.8783, 0.4152, 0.2754], ["O", "2a", 0.1825, 0.1997, 0.5532], ["O", "2a", 0.2121, 0.2985, 0.8097], ["O", "2a", 0.3086, 0.4813, 0.6211], ["O", "2a", 0.39, 0.0207, 0.1457], ["O", "2a", 0.4788, 0.2967, 0.2643], ["O", "2a", 0.4997, 0.1813, 0.5261], ["O", "2a", 0.5051, 0.2175, 0.7663], ["O", "2a", 0.5127, 0.4567, 0.8789], ["O", "2a", 0.5252, 0.2309, 0.0158], ["O", "2a", 0.6677, 0.4937, 0.2055], ["O", "2a", 0.7014, 0.0652, 0.4065], ["O", "2a", 0.7675, 0.0117, 0.6615], ["O", "2a", 0.8429, 0.2591, 0.5956], ["O", "2a", 0.848, 0.2539, 0.256], ["O", "2a", 0.9558, 0.461, 0.4285], ["O", "2a", 0.9913, 0.4677, 0.1909]], "relaxed_in": "r²SCAN", "starting_structure": "a measured one from the Crystallography Open Database"}, "ground_state": {"method": "r²SCAN", "program": "dft", "energy_above_hull_meV_per_atom": 0, "magnetic_order": "none"}, "notes_on_the_results": {"notes": ["By Löwdin's projections, Ga1's p orbital along the axis of Vzz holds 0.41 electrons, and the two across it 0.41 each on average; Ga2's p orbital along the axis of Vzz holds 0.42 electrons, and the two across it 0.41 each on average. These counts move charge from anions to cations, so they compare only between sites with like neighbours, and to about 0.03 electron. In our tests an imbalance of under 0.2 electron followed the gradient poorly."]}, "run_times": {"this_property": ["r²SCAN single point with electric field gradients (48 atoms, 60 k-points): 42 s on 16 vCPUs (Intel Xeon).", "r²SCAN single point (48 atoms, 60 k-points): 73 s on 16 vCPUs (AMD EPYC).", "Together these used 31 vCPU-minutes."]}}